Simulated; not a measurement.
{"formula": "BaSb2S4", "space_group": "P2_1/c", "property": "infrared spectrum", "method": {"name": "r²SCAN+rVV10, from the harmonic vibrations at Γ and the Born charges, with the response to a field in r²SCAN", "program": "dft", "known_error": "In our tests of r²SCAN on 200 measured infrared and Raman lines of 41 crystals, half of the frequencies were within 1.6% and nine in ten within 7%, soft ones worst, but no intensity was compared with a measurement."}, "notes": ["By symmetry, the optical modes are 42Ag + 42Bg, seen in Raman spectra alone; and 41Au + 40Bu, seen in infrared spectra alone.", "Only a few kinds of bond are examined in naming a mode's motion, so it may also stretch others.", "The lines are at their harmonic, transverse frequencies. Stability away from Γ wasn't calculated. Intensities are areas, averaged over directions and for a mole of the formula as it's written. A relative one has the largest as 100, and is null where symmetry forbids the line. Brackets give the direction of the field that is absorbed. Only the main shares of the kinetic energy are given.", "The values leave out spin–orbit coupling.", "The remaining notes are on the crystal's structure and ground state.", "The gap in r²SCAN+rVV10 is typically 20 to 30% too narrow, by our tests."], "caution": "Some of these results are doubtful; see the notes after them.", "values": {"infrared_active_lines": 81, "strongest_line_cm-1": 140, "its_intensity_km_per_mol": 392, "total_intensity_km_per_mol": 3724, "highest_polar_longitudinal_frequency_cm-1": 350, "lines": [{"frequency_cm-1": 26, "symmetry": "Ag", "relative_intensity": null, "raman_active": true, "kinetic_energy": "Ba 51%, Sb 27%, S 22%"}, {"frequency_cm-1": 28, "symmetry": "Bg", "relative_intensity": null, "raman_active": true, "kinetic_energy": "Ba 49%, Sb 27%, S 25%"}, {"frequency_cm-1": 29, "symmetry": "Bu (⊥ b)", "relative_intensity": 4, "raman_active": false, "kinetic_energy": "Sb 67%, S 28%"}, {"frequency_cm-1": 34, "symmetry": "Au (∥ b)", "relative_intensity": 0, "raman_active": false, "kinetic_energy": "Sb 70%, S 25%"}, {"frequency_cm-1": 37, "symmetry": "Au (∥ b)", "relative_intensity": 0, "raman_active": false, "kinetic_energy": "Sb 38%, Ba 36%, S 26%"}, {"frequency_cm-1": 38, "symmetry": "Bg", "relative_intensity": null, "raman_active": true, "kinetic_energy": "Sb 49%, Ba 27%, S 25%"}, {"frequency_cm-1": 46, "symmetry": "Ag", "relative_intensity": null, "raman_active": true, "kinetic_energy": "Sb 49%, Ba 31%, S 19%"}, {"frequency_cm-1": 47, "symmetry": "Bu (⊥ b)", "relative_intensity": 33, "raman_active": false, "kinetic_energy": "Sb 69%, S 23%"}, {"frequency_cm-1": 50, "symmetry": "Bg", "relative_intensity": null, "raman_active": true, "kinetic_energy": "Sb 78%, S 17%"}, {"frequency_cm-1": 50, "symmetry": "Ag", "relative_intensity": null, "raman_active": true, "kinetic_energy": "Sb 53%, Ba 31%, S 16%"}, {"frequency_cm-1": 50, "symmetry": "Au (∥ b)", "relative_intensity": 3, "raman_active": false, "kinetic_energy": "Sb 47%, Ba 44%"}, {"frequency_cm-1": 52, "symmetry": "Ag", "relative_intensity": null, "raman_active": true, "kinetic_energy": "Sb 56%, S 26%, Ba 18%"}, {"frequency_cm-1": 52, "symmetry": "Bu (⊥ b)", "relative_intensity": 6, "raman_active": false, "kinetic_energy": "Ba 45%, Sb 41%"}, {"frequency_cm-1": 54, "symmetry": "Bu (⊥ b)", "relative_intensity": 10, "raman_active": false, "kinetic_energy": "Ba 51%, Sb 35%"}, {"frequency_cm-1": 54, "symmetry": "Bg", "relative_intensity": null, "raman_active": true, "kinetic_energy": "Sb 43%, Ba 30%, S 27%"}, {"frequency_cm-1": 56, "symmetry": "Au (∥ b)", "relative_intensity": 0, "raman_active": false, "kinetic_energy": "Sb 62%, S 19%, Ba 19%"}, {"frequency_cm-1": 57, "symmetry": "Ag", "relative_intensity": null, "raman_active": true, "kinetic_energy": "Ba 57%, Sb 32%"}, {"frequency_cm-1": 57, "symmetry": "Bg", "relative_intensity": null, "raman_active": true, "kinetic_energy": "Sb 58%, Ba 28%"}, {"frequency_cm-1": 59, "symmetry": "Ag", "relative_intensity": null, "raman_active": true, "kinetic_energy": "Sb 71%, S 18%"}, {"frequency_cm-1": 60, "symmetry": "Au (∥ b)", "relative_intensity": 0, "raman_active": false, "kinetic_energy": "Ba 74%, Sb 20%"}, {"frequency_cm-1": 62, "symmetry": "Bu (⊥ b)", "relative_intensity": 0, "raman_active": false, "kinetic_energy": "Sb 70%, Ba 17%"}, {"frequency_cm-1": 62, "symmetry": "Au (∥ b)", "relative_intensity": 0, "raman_active": false, "kinetic_energy": "Sb 75%, S 16%"}, {"frequency_cm-1": 63, "symmetry": "Bg", "relative_intensity": null, "raman_active": true, "kinetic_energy": "Sb 66%, Ba 21%"}, {"frequency_cm-1": 65, "symmetry": "Bg", "relative_intensity": null, "raman_active": true, "kinetic_energy": "Sb 44%, Ba 41%"}, {"frequency_cm-1": 66, "symmetry": "Bu (⊥ b)", "relative_intensity": 2, "raman_active": false, "kinetic_energy": "Sb 59%, Ba 28%"}, {"frequency_cm-1": 67, "symmetry": "Au (∥ b)", "relative_intensity": 0, "raman_active": false, "kinetic_energy": "Ba 46%, Sb 39%, S 15%"}, {"frequency_cm-1": 67, "symmetry": "Bg", "relative_intensity": null, "raman_active": true, "kinetic_energy": "Sb 57%, Ba 23%, S 20%"}, {"frequency_cm-1": 69, "symmetry": "Ag", "relative_intensity": null, "raman_active": true, "kinetic_energy": "Ba 63%, Sb 31%"}, {"frequency_cm-1": 69, "symmetry": "Bu (⊥ b)", "relative_intensity": 1, "raman_active": false, "kinetic_energy": "Sb 57%, Ba 27%, S 17%"}, {"frequency_cm-1": 69, "symmetry": "Au (∥ b)", "relative_intensity": 2, "raman_active": false, "kinetic_energy": "Sb 62%, Ba 27%"}, {"frequency_cm-1": 70, "symmetry": "Ag", "relative_intensity": null, "raman_active": true, "kinetic_energy": "Ba 46%, Sb 39%"}, {"frequency_cm-1": 70, "symmetry": "Bg", "relative_intensity": null, "raman_active": true, "kinetic_energy": "Sb 70%, Ba 15%"}, {"frequency_cm-1": 70, "symmetry": "Ag", "relative_intensity": null, "raman_active": true, "kinetic_energy": "Sb 69%, Ba 18%"}, {"frequency_cm-1": 72, "symmetry": "Au (∥ b)", "relative_intensity": 2, "raman_active": false, "kinetic_energy": "Ba 67%, Sb 23%"}, {"frequency_cm-1": 73, "symmetry": "Bu (⊥ b)", "relative_intensity": 0, "raman_active": false, "kinetic_energy": "Ba 75%, Sb 16%"}, {"frequency_cm-1": 73, "symmetry": "Bg", "relative_intensity": null, "raman_active": true, "kinetic_energy": "Ba 67%, Sb 26%"}, {"frequency_cm-1": 73, "symmetry": "Ag", "relative_intensity": null, "raman_active": true, "kinetic_energy": "Ba 54%, Sb 36%"}, {"frequency_cm-1": 75, "symmetry": "Ag", "relative_intensity": null, "raman_active": true, "kinetic_energy": "Sb 63%, S 23%"}, {"frequency_cm-1": 76, "symmetry": "Au (∥ b)", "relative_intensity": 0, "raman_active": false, "kinetic_energy": "Sb 49%, Ba 37%"}, {"frequency_cm-1": 77, "symmetry": "Bu (⊥ b)", "relative_intensity": 2, "raman_active": false, "kinetic_energy": "Sb 62%, Ba 24%"}, {"frequency_cm-1": 78, "symmetry": "Bg", "relative_intensity": null, "raman_active": true, "kinetic_energy": "Sb 58%, S 27%"}, {"frequency_cm-1": 79, "symmetry": "Au (∥ b)", "relative_intensity": 0, "raman_active": false, "kinetic_energy": "Sb 49%, Ba 35%, S 16%"}, {"frequency_cm-1": 81, "symmetry": "Au (∥ b)", "relative_intensity": 2, "raman_active": false, "kinetic_energy": "Sb 56%, Ba 26%, S 18%"}, {"frequency_cm-1": 81, "symmetry": "Bu (⊥ b)", "relative_intensity": 3, "raman_active": false, "kinetic_energy": "Sb 73%, S 20%"}, {"frequency_cm-1": 82, "symmetry": "Ag", "relative_intensity": null, "raman_active": true, "kinetic_energy": "Sb 58%, Ba 28%"}, {"frequency_cm-1": 84, "symmetry": "Ag", "relative_intensity": null, "raman_active": true, "kinetic_energy": "Sb 46%, S 27%, Ba 27%"}, {"frequency_cm-1": 85, "symmetry": "Bg", "relative_intensity": null, "raman_active": true, "kinetic_energy": "Sb 48%, S 26%, Ba 26%"}, {"frequency_cm-1": 85, "symmetry": "Au (∥ b)", "relative_intensity": 5, "raman_active": false, "kinetic_energy": "Sb 47%, Ba 31%, S 22%"}, {"frequency_cm-1": 89, "symmetry": "Ag", "relative_intensity": null, "raman_active": true, "kinetic_energy": "Sb 50%, S 25%, Ba 25%"}, {"frequency_cm-1": 90, "symmetry": "Bu (⊥ b)", "relative_intensity": 20, "raman_active": false, "kinetic_energy": "Sb 45%, Ba 30%, S 25%"}, {"frequency_cm-1": 92, "symmetry": "Bg", "relative_intensity": null, "raman_active": true, "kinetic_energy": "Sb 57%, Ba 26%, S 17%"}, {"frequency_cm-1": 92, "symmetry": "Ag", "relative_intensity": null, "raman_active": true, "kinetic_energy": "Ba 52%, Sb 37%"}, {"frequency_cm-1": 96, "symmetry": "Au (∥ b)", "relative_intensity": 0, "raman_active": false, "kinetic_energy": "Sb 60%, S 21%, Ba 19%"}, {"frequency_cm-1": 99, "symmetry": "Bg", "relative_intensity": null, "raman_active": true, "kinetic_energy": "Sb 47%, Ba 37%, S 15%"}, {"frequency_cm-1": 99, "symmetry": "Bu (⊥ b)", "relative_intensity": 3, "raman_active": false, "kinetic_energy": "Sb 43%, Ba 41%, S 15%"}, {"frequency_cm-1": 101, "symmetry": "Au (∥ b)", "relative_intensity": 1, "raman_active": false, "kinetic_energy": "Sb 41%, S 30%, Ba 29%"}, {"frequency_cm-1": 103, "symmetry": "Bu (⊥ b)", "relative_intensity": 10, "raman_active": false, "kinetic_energy": "Ba 62%, Sb 19%, S 19%"}, {"frequency_cm-1": 105, "symmetry": "Bg", "relative_intensity": null, "raman_active": true, "kinetic_energy": "Ba 46%, Sb 36%, S 18%"}, {"frequency_cm-1": 106, "symmetry": "Ag", "relative_intensity": null, "raman_active": true, "kinetic_energy": "Sb 66%, S 33%"}, {"frequency_cm-1": 108, "symmetry": "Au (∥ b)", "relative_intensity": 0, "raman_active": false, "kinetic_energy": "S 49%, Sb 49%"}, {"frequency_cm-1": 109, "symmetry": "Bu (⊥ b)", "relative_intensity": 2, "raman_active": false, "kinetic_energy": "S 42%, Sb 40%, Ba 19%"}, {"frequency_cm-1": 110, "symmetry": "Ag", "relative_intensity": null, "raman_active": true, "kinetic_energy": "Sb 57%, S 30%"}, {"frequency_cm-1": 111, "symmetry": "Bu (⊥ b)", "relative_intensity": 3, "raman_active": false, "kinetic_energy": "Sb 56%, Ba 24%, S 20%"}, {"frequency_cm-1": 111, "symmetry": "Bg", "relative_intensity": null, "raman_active": true, "kinetic_energy": "Ba 52%, Sb 29%, S 19%"}, {"frequency_cm-1": 114, "symmetry": "Au (∥ b)", "relative_intensity": 11, "raman_active": false, "kinetic_energy": "Sb 54%, S 36%"}, {"frequency_cm-1": 115, "symmetry": "Ag", "relative_intensity": null, "raman_active": true, "kinetic_energy": "S 64%, Sb 28%"}, {"frequency_cm-1": 115, "symmetry": "Bg", "relative_intensity": null, "raman_active": true, "kinetic_energy": "S 51%, Sb 38%"}, {"frequency_cm-1": 116, "symmetry": "Bu (⊥ b)", "relative_intensity": 36, "raman_active": false, "kinetic_energy": "Sb 47%, S 34%, Ba 19%"}, {"frequency_cm-1": 117, "symmetry": "Bg", "relative_intensity": null, "raman_active": true, "kinetic_energy": "Sb 60%, Ba 20%, S 20%"}, {"frequency_cm-1": 124, "symmetry": "Au (∥ b)", "relative_intensity": 2, "raman_active": false, "kinetic_energy": "S 49%, Sb 36%, Ba 15%"}, {"frequency_cm-1": 124, "symmetry": "Bu (⊥ b)", "relative_intensity": 6, "raman_active": false, "kinetic_energy": "S 58%, Sb 22%, Ba 20%"}, {"frequency_cm-1": 125, "symmetry": "Bg", "relative_intensity": null, "raman_active": true, "kinetic_energy": "S 58%, Sb 28%"}, {"frequency_cm-1": 126, "symmetry": "Ag", "relative_intensity": null, "raman_active": true, "kinetic_energy": "Sb 51%, S 38%"}, {"frequency_cm-1": 127, "symmetry": "Au (∥ b)", "relative_intensity": 2, "raman_active": false, "kinetic_energy": "S 75%, Sb 15%"}, {"frequency_cm-1": 129, "symmetry": "Bu (⊥ b)", "relative_intensity": 6, "raman_active": false, "kinetic_energy": "S 71%, Sb 19%"}, {"frequency_cm-1": 132, "symmetry": "Ag", "relative_intensity": null, "raman_active": true, "kinetic_energy": "S 88%"}, {"frequency_cm-1": 134, "symmetry": "Bg", "relative_intensity": null, "raman_active": true, "kinetic_energy": "S 78%, Sb 17%"}, {"frequency_cm-1": 135, "symmetry": "Bu (⊥ b)", "relative_intensity": 25, "raman_active": false, "kinetic_energy": "S 84%"}, {"frequency_cm-1": 137, "symmetry": "Au (∥ b)", "relative_intensity": 0, "raman_active": false, "kinetic_energy": "S 82%, Sb 15%"}, {"frequency_cm-1": 138, "symmetry": "Ag", "relative_intensity": null, "raman_active": true, "kinetic_energy": "Sb 57%, S 34%"}, {"frequency_cm-1": 139, "symmetry": "Bg", "relative_intensity": null, "raman_active": true, "kinetic_energy": "Sb 48%, S 42%"}, {"frequency_cm-1": 139, "symmetry": "Ag", "relative_intensity": null, "raman_active": true, "kinetic_energy": "S 83%"}, {"frequency_cm-1": 140, "symmetry": "Au (∥ b)", "relative_intensity": 91, "raman_active": false, "kinetic_energy": "S 73%, Sb 24%", "motion": "stretches Sb–S"}, {"frequency_cm-1": 140, "symmetry": "Bu (⊥ b)", "relative_intensity": 100, "raman_active": false, "kinetic_energy": "S 72%, Sb 24%"}, {"frequency_cm-1": 143, "symmetry": "Au (∥ b)", "relative_intensity": 19, "raman_active": false, "kinetic_energy": "S 84%"}, {"frequency_cm-1": 143, "symmetry": "Bg", "relative_intensity": null, "raman_active": true, "kinetic_energy": "S 81%"}, {"frequency_cm-1": 146, "symmetry": "Bu (⊥ b)", "relative_intensity": 18, "raman_active": false, "kinetic_energy": "S 84%"}, {"frequency_cm-1": 160, "symmetry": "Ag", "relative_intensity": null, "raman_active": true, "kinetic_energy": "S 89%"}, {"frequency_cm-1": 161, "symmetry": "Bg", "relative_intensity": null, "raman_active": true, "kinetic_energy": "S 85%"}, {"frequency_cm-1": 161, "symmetry": "Au (∥ b)", "relative_intensity": 0, "raman_active": false, "kinetic_energy": "S 92%"}, {"frequency_cm-1": 163, "symmetry": "Bg", "relative_intensity": null, "raman_active": true, "kinetic_energy": "S 93%"}, {"frequency_cm-1": 164, "symmetry": "Bu (⊥ b)", "relative_intensity": 4, "raman_active": false, "kinetic_energy": "S 93%"}, {"frequency_cm-1": 164, "symmetry": "Ag", "relative_intensity": null, "raman_active": true, "kinetic_energy": "S 83%"}, {"frequency_cm-1": 166, "symmetry": "Bu (⊥ b)", "relative_intensity": 12, "raman_active": false, "kinetic_energy": "S 90%"}, {"frequency_cm-1": 168, "symmetry": "Ag", "relative_intensity": null, "raman_active": true, "kinetic_energy": "S 94%"}, {"frequency_cm-1": 169, "symmetry": "Bg", "relative_intensity": null, "raman_active": true, "kinetic_energy": "S 89%"}, {"frequency_cm-1": 170, "symmetry": "Bg", "relative_intensity": null, "raman_active": true, "kinetic_energy": "S 88%"}, {"frequency_cm-1": 171, "symmetry": "Au (∥ b)", "relative_intensity": 4, "raman_active": false, "kinetic_energy": "S 93%"}, {"frequency_cm-1": 172, "symmetry": "Ag", "relative_intensity": null, "raman_active": true, "kinetic_energy": "S 90%"}, {"frequency_cm-1": 178, "symmetry": "Bu (⊥ b)", "relative_intensity": 12, "raman_active": false, "kinetic_energy": "S 86%"}, {"frequency_cm-1": 178, "symmetry": "Au (∥ b)", "relative_intensity": 6, "raman_active": false, "kinetic_energy": "S 87%"}, {"frequency_cm-1": 187, "symmetry": "Au (∥ b)", "relative_intensity": 10, "raman_active": false, "kinetic_energy": "S 90%"}, {"frequency_cm-1": 190, "symmetry": "Ag", "relative_intensity": null, "raman_active": true, "kinetic_energy": "S 90%"}, {"frequency_cm-1": 193, "symmetry": "Bg", "relative_intensity": null, "raman_active": true, "kinetic_energy": "S 92%"}, {"frequency_cm-1": 193, "symmetry": "Bu (⊥ b)", "relative_intensity": 1, "raman_active": false, "kinetic_energy": "S 91%"}, {"frequency_cm-1": 197, "symmetry": "Bg", "relative_intensity": null, "raman_active": true, "kinetic_energy": "S 94%"}, {"frequency_cm-1": 198, "symmetry": "Ag", "relative_intensity": null, "raman_active": true, "kinetic_energy": "S 94%"}, {"frequency_cm-1": 200, "symmetry": "Bu (⊥ b)", "relative_intensity": 71, "raman_active": false, "kinetic_energy": "S 85%", "motion": "stretches Sb–S"}, {"frequency_cm-1": 204, "symmetry": "Au (∥ b)", "relative_intensity": 2, "raman_active": false, "kinetic_energy": "S 91%"}, {"frequency_cm-1": 205, "symmetry": "Bu (⊥ b)", "relative_intensity": 15, "raman_active": false, "kinetic_energy": "S 90%"}, {"frequency_cm-1": 206, "symmetry": "Ag", "relative_intensity": null, "raman_active": true, "kinetic_energy": "S 95%"}, {"frequency_cm-1": 208, "symmetry": "Au (∥ b)", "relative_intensity": 0, "raman_active": false, "kinetic_energy": "S 95%"}, {"frequency_cm-1": 210, "symmetry": "Bg", "relative_intensity": null, "raman_active": true, "kinetic_energy": "S 93%"}, {"frequency_cm-1": 215, "symmetry": "Bu (⊥ b)", "relative_intensity": 39, "raman_active": false, "kinetic_energy": "S 90%"}, {"frequency_cm-1": 219, "symmetry": "Ag", "relative_intensity": null, "raman_active": true, "kinetic_energy": "S 93%", "motion": "stretches Sb–S"}, {"frequency_cm-1": 221, "symmetry": "Bg", "relative_intensity": null, "raman_active": true, "kinetic_energy": "S 94%", "motion": "stretches Sb–S"}, {"frequency_cm-1": 224, "symmetry": "Au (∥ b)", "relative_intensity": 3, "raman_active": false, "kinetic_energy": "S 92%", "motion": "stretches Sb–S"}, {"frequency_cm-1": 231, "symmetry": "Bu (⊥ b)", "relative_intensity": 15, "raman_active": false, "kinetic_energy": "S 95%", "motion": "stretches Sb–S"}, {"frequency_cm-1": 232, "symmetry": "Ag", "relative_intensity": null, "raman_active": true, "kinetic_energy": "S 95%", "motion": "stretches Sb–S"}, {"frequency_cm-1": 233, "symmetry": "Au (∥ b)", "relative_intensity": 6, "raman_active": false, "kinetic_energy": "S 89%", "motion": "stretches Sb–S"}, {"frequency_cm-1": 234, "symmetry": "Bu (⊥ b)", "relative_intensity": 46, "raman_active": false, "kinetic_energy": "S 90%", "motion": "stretches Sb–S"}, {"frequency_cm-1": 236, "symmetry": "Bg", "relative_intensity": null, "raman_active": true, "kinetic_energy": "S 94%", "motion": "stretches Sb–S"}, {"frequency_cm-1": 237, "symmetry": "Au (∥ b)", "relative_intensity": 2, "raman_active": false, "kinetic_energy": "S 91%", "motion": "stretches Sb–S"}, {"frequency_cm-1": 244, "symmetry": "Ag", "relative_intensity": null, "raman_active": true, "kinetic_energy": "S 94%", "motion": "stretches Sb–S"}, {"frequency_cm-1": 246, "symmetry": "Bg", "relative_intensity": null, "raman_active": true, "kinetic_energy": "S 95%", "motion": "stretches Sb–S"}, {"frequency_cm-1": 251, "symmetry": "Au (∥ b)", "relative_intensity": 6, "raman_active": false, "kinetic_energy": "S 94%", "motion": "stretches Sb–S"}, {"frequency_cm-1": 254, "symmetry": "Ag", "relative_intensity": null, "raman_active": true, "kinetic_energy": "S 91%", "motion": "stretches Sb–S"}, {"frequency_cm-1": 255, "symmetry": "Bg", "relative_intensity": null, "raman_active": true, "kinetic_energy": "S 90%", "motion": "stretches Sb–S"}, {"frequency_cm-1": 256, "symmetry": "Bu (⊥ b)", "relative_intensity": 7, "raman_active": false, "kinetic_energy": "S 94%", "motion": "stretches Sb–S"}, {"frequency_cm-1": 260, "symmetry": "Bu (⊥ b)", "relative_intensity": 8, "raman_active": false, "kinetic_energy": "S 87%", "motion": "stretches Sb–S"}, {"frequency_cm-1": 260, "symmetry": "Au (∥ b)", "relative_intensity": 24, "raman_active": false, "kinetic_energy": "S 87%", "motion": "stretches Sb–S"}, {"frequency_cm-1": 266, "symmetry": "Ag", "relative_intensity": null, "raman_active": true, "kinetic_energy": "S 92%", "motion": "stretches Sb–S"}, {"frequency_cm-1": 272, "symmetry": "Bg", "relative_intensity": null, "raman_active": true, "kinetic_energy": "S 92%", "motion": "stretches Sb–S"}, {"frequency_cm-1": 277, "symmetry": "Ag", "relative_intensity": null, "raman_active": true, "kinetic_energy": "S 84%, Sb 16%", "motion": "stretches Sb–S"}, {"frequency_cm-1": 278, "symmetry": "Bg", "relative_intensity": null, "raman_active": true, "kinetic_energy": "S 84%, Sb 16%", "motion": "stretches Sb–S"}, {"frequency_cm-1": 278, "symmetry": "Bu (⊥ b)", "relative_intensity": 31, "raman_active": false, "kinetic_energy": "S 85%", "motion": "stretches Sb–S"}, {"frequency_cm-1": 279, "symmetry": "Au (∥ b)", "relative_intensity": 1, "raman_active": false, "kinetic_energy": "S 84%, Sb 16%", "motion": "stretches Sb–S"}, {"frequency_cm-1": 281, "symmetry": "Ag", "relative_intensity": null, "raman_active": true, "kinetic_energy": "S 84%, Sb 16%", "motion": "stretches Sb–S"}, {"frequency_cm-1": 286, "symmetry": "Bg", "relative_intensity": null, "raman_active": true, "kinetic_energy": "S 84%, Sb 16%", "motion": "stretches Sb–S"}, {"frequency_cm-1": 287, "symmetry": "Bu (⊥ b)", "relative_intensity": 30, "raman_active": false, "kinetic_energy": "S 83%, Sb 16%", "motion": "stretches Sb–S"}, {"frequency_cm-1": 287, "symmetry": "Au (∥ b)", "relative_intensity": 30, "raman_active": false, "kinetic_energy": "S 82%, Sb 18%", "motion": "stretches Sb–S"}, {"frequency_cm-1": 291, "symmetry": "Au (∥ b)", "relative_intensity": 16, "raman_active": false, "kinetic_energy": "S 81%, Sb 19%", "motion": "stretches Sb–S"}, {"frequency_cm-1": 292, "symmetry": "Bu (⊥ b)", "relative_intensity": 36, "raman_active": false, "kinetic_energy": "S 82%, Sb 18%", "motion": "stretches Sb–S"}, {"frequency_cm-1": 293, "symmetry": "Ag", "relative_intensity": null, "raman_active": true, "kinetic_energy": "S 81%, Sb 19%", "motion": "stretches Sb–S"}, {"frequency_cm-1": 296, "symmetry": "Bg", "relative_intensity": null, "raman_active": true, "kinetic_energy": "S 89%", "motion": "stretches Sb–S"}, {"frequency_cm-1": 296, "symmetry": "Ag", "relative_intensity": null, "raman_active": true, "kinetic_energy": "S 89%", "motion": "stretches Sb–S"}, {"frequency_cm-1": 300, "symmetry": "Bg", "relative_intensity": null, "raman_active": true, "kinetic_energy": "S 85%", "motion": "stretches Sb–S"}, {"frequency_cm-1": 302, "symmetry": "Ag", "relative_intensity": null, "raman_active": true, "kinetic_energy": "S 85%", "motion": "stretches Sb–S"}, {"frequency_cm-1": 303, "symmetry": "Bu (⊥ b)", "relative_intensity": 10, "raman_active": false, "kinetic_energy": "S 84%, Sb 16%", "motion": "stretches Sb–S"}, {"frequency_cm-1": 304, "symmetry": "Au (∥ b)", "relative_intensity": 1, "raman_active": false, "kinetic_energy": "S 84%, Sb 16%", "motion": "stretches Sb–S"}, {"frequency_cm-1": 305, "symmetry": "Bg", "relative_intensity": null, "raman_active": true, "kinetic_energy": "S 81%, Sb 19%", "motion": "stretches Sb–S"}, {"frequency_cm-1": 308, "symmetry": "Au (∥ b)", "relative_intensity": 1, "raman_active": false, "kinetic_energy": "S 84%, Sb 16%", "motion": "stretches Sb–S"}, {"frequency_cm-1": 308, "symmetry": "Bu (⊥ b)", "relative_intensity": 2, "raman_active": false, "kinetic_energy": "S 83%, Sb 17%", "motion": "stretches Sb–S"}, {"frequency_cm-1": 326, "symmetry": "Bu (⊥ b)", "relative_intensity": 29, "raman_active": false, "kinetic_energy": "S 86%", "motion": "stretches Sb–S"}, {"frequency_cm-1": 330, "symmetry": "Bg", "relative_intensity": null, "raman_active": true, "kinetic_energy": "S 85%, Sb 15%", "motion": "stretches Sb–S"}, {"frequency_cm-1": 334, "symmetry": "Ag", "relative_intensity": null, "raman_active": true, "kinetic_energy": "S 86%", "motion": "stretches Sb–S"}, {"frequency_cm-1": 335, "symmetry": "Bu (⊥ b)", "relative_intensity": 5, "raman_active": false, "kinetic_energy": "S 85%, Sb 15%", "motion": "stretches Sb–S"}, {"frequency_cm-1": 335, "symmetry": "Ag", "relative_intensity": null, "raman_active": true, "kinetic_energy": "S 84%, Sb 16%", "motion": "stretches Sb–S"}, {"frequency_cm-1": 336, "symmetry": "Au (∥ b)", "relative_intensity": 4, "raman_active": false, "kinetic_energy": "S 86%", "motion": "stretches Sb–S"}, {"frequency_cm-1": 336, "symmetry": "Au (∥ b)", "relative_intensity": 9, "raman_active": false, "kinetic_energy": "S 84%, Sb 16%", "motion": "stretches Sb–S"}, {"frequency_cm-1": 341, "symmetry": "Bg", "relative_intensity": null, "raman_active": true, "kinetic_energy": "S 83%, Sb 17%", "motion": "stretches Sb–S"}, {"frequency_cm-1": 343, "symmetry": "Bu (⊥ b)", "relative_intensity": 11, "raman_active": false, "kinetic_energy": "S 83%, Sb 17%", "motion": "stretches Sb–S"}, {"frequency_cm-1": 345, "symmetry": "Au (∥ b)", "relative_intensity": 6, "raman_active": false, "kinetic_energy": "S 83%, Sb 17%", "motion": "stretches Sb–S"}, {"frequency_cm-1": 348, "symmetry": "Bg", "relative_intensity": null, "raman_active": true, "kinetic_energy": "S 83%, Sb 17%", "motion": "stretches Sb–S"}, {"frequency_cm-1": 348, "symmetry": "Ag", "relative_intensity": null, "raman_active": true, "kinetic_energy": "S 83%, Sb 17%", "motion": "stretches Sb–S"}]}, "structure": {"cell": {"a": 8.977, "b": 8.211, "c": 20.525, "beta": 100.95}, "sites": [["Ba", "4e", 0.0183, 0.0529, 0.2981], ["Ba", "4e", 0.4778, 0.5428, 0.1912], ["Sb", "4e", 0.0757, 0.7031, 0.9693], ["Sb", "4e", 0.1991, 0.5237, 0.6241], ["Sb", "4e", 0.3464, 0.0023, 0.886], ["Sb", "4e", 0.3546, 0.1553, 0.504], ["S", "4e", 0.0037, 0.1633, 0.1517], ["S", "4e", 0.1302, 0.0052, 0.5739], ["S", "4e", 0.156, 0.1525, 0.9634], ["S", "4e", 0.2438, 0.6756, 0.7291], ["S", "4e", 0.2686, 0.1548, 0.7839], ["S", "4e", 0.278, 0.5559, 0.9152], ["S", "4e", 0.4227, 0.1543, 0.1536], ["S", "4e", 0.4626, 0.7066, 0.5604]], "relaxed_in": "r²SCAN+rVV10", "starting_structure": "a measured one from the Crystallography Open Database"}, "ground_state": {"method": "r²SCAN+rVV10", "program": "dft", "energy_above_hull_meV_per_atom": 0, "magnetic_order": "none"}, "notes_on_the_results": {"notes": ["The second strongest line, at 140 cm⁻¹, is 91% as strong as the strongest, so a small error could make them change places.", "The Born charges, as means over directions and each element's atoms, are 2.97 for Ba, 3.62 for Sb and −2.55 for S. A line's dipole needn't follow from the mean Born charges, since their principal values run from 2.26 to 3.88 for Ba, from 1.56 to 5.90 for Sb and from −4.56 to −1.11 for S."]}, "run_times": {"this_property": ["r²SCAN+rVV10 finite-difference Γ-point phonons with their ground state (56 atoms, 12 k-points): 37 min on 16 vCPUs (Intel Xeon).", "r²SCAN DFPT permittivity and Born charges with their ground state (56 atoms, 12 k-points, further k-points of its own for the field's response): 4.1 min on 16 vCPUs (Intel Xeon).", "Together these used 11 vCPU-hours."]}}